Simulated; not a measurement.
{"material": "amorphous Ge₁₉Se₇₃S₈", "family": "infrared chalcogenide glasses", "design": {"base": "Se", "second": "Ge", "second_percent": 19, "third": "S", "third_percent": 8, "fourth": null, "fourth_percent": 0}, "nominal_atomic_percent": {"Ge": 19.0, "S": 8.0, "Se": 73.0}, "method": "One cell of this glass, which learned potentials quenched from the melt and DFT then relaxed. One cell's values scatter about the glass's. The melts were cooled under a load, which was chosen to bring six trial glasses near their measured densities. So fast a quench leaves more disorder than a real glass has, and the composition may really crystallise or unmix. VASP then calculated the cells in r²SCAN+rVV10 at one k-point, without spin. A cell counts as relaxed if no force is over 0.15 eV/Å. A learned potential proposes how the ions follow a strain or a field, and directions in which it slides are pinned. That can leave one cell's modulus a fifth too high. The moduli are Voigt's averages, an upper bound. Neighbours are counted within 0.4 Å of the sum of their covalent radii but not across four-membered rings, and their means are over the atoms. The mean bond length averages each kind of bond's median. The formation energy is from the elements' crystals and molecules, whose runs had their own cutoff and k-meshes, with no correction. The electrons' responses are plain r²SCAN's. The spectrum is of independent electrons on a finer mesh, with the empty bands raised by HSE06's shift. Tauc's line is fitted where α is 100,000 to 400,000 per cm. The index is at 1550 nm, from that spectrum alone. The index leaves out the defects' absorption, below the Tauc gap or under 0.25 eV in r²SCAN. A nearly gapless cell's index can be a fifth from the others'.", "check_against_measurements": {"summary": "Against measurements on chalcogenide films and glasses, this method's mean error, and its root-mean-square error in a change, were: density 3% low and 4% (32 cases, and 1 with no value); Young's modulus 14% low and 20% (32 cases); index 7% high and 11% (18 cases); dielectric constant κ 4% high and 24% (8 cases, and 2 with no value); Tauc gap 22% low and 29% (27 cases). Over amorphous materials of all sorts, they were 1% high and 2% for 50 bond lengths, and 1% high and 13% for 53 coordination numbers. Between like materials the Tauc gap did no better than predicting no change. There were too few cases to judge dielectric constant κ. No formation energy or thermal conductivity was compared.", "properties": {"density": {"bar": "met", "least_change_taken_as_resolved": "10%"}, "Young's modulus": {"bar": "missed, with an error in a change of 20%, against a bar of 13% and 44% for predicting no change", "least_change_taken_as_resolved": "22%"}, "refractive index": {"bar": "missed, with an error in a change of 11%, against a bar of 3.5% and 22% for predicting no change", "least_change_taken_as_resolved": "13%"}, "mean bond length": {"bar": "missed, with an error in a change of 2.7% among films, against a bar of 2% and 22% for predicting no change", "least_change_taken_as_resolved": "4%"}, "mean coordination number": {"bar": "missed, with an error in a change of 13% (15% among films), against a bar of 10% and 69% for predicting no change", "least_change_taken_as_resolved": "17%"}}, "failed": {"Tauc gap, between like materials": "an error in a change of 29%, against a bar of 9% and 24% for predicting no change"}}, "atoms_in_the_cell": {"Ge": 19, "S": 8, "Se": 73}, "density_g_per_cm3": 3.947, "youngs_modulus_gpa": 10.994, "mean_coordination": 2.38, "mean_bond_length_angstrom": 2.354, "formation_energy_ev_per_atom": -0.092, "static_dielectric_constant": 7.268, "refractive_index": 2.413, "tauc_gap_ev": 1.803, "bulk_modulus_gpa": 9.961, "shear_modulus_gpa": 4.177, "electronic_dielectric_constant": 5.791, "hse06_gap_between_levels_at_gamma_ev": 2.033, "failures": [], "structure_from_the_learned_potential": {"cubic_cell_side_angstrom": 14.532, "positions_angstrom": {"Ge": [[9.989, 13.563, 8.907], [10.652, 12.057, 0.137], [0.453, 7.61, 11.691], [2.557, 13.092, 13.7], [4.567, 0.477, 6.493], [8.703, 7.194, 8.704], [11.788, 1.31, 8.683], [4.82, 1.107, 12.884], [10.395, 8.903, 1.889], [12.005, 6.421, 3.398], [14.249, 12.962, 0.094], [2.07, 1.717, 4.273], [11.289, 4.849, 7.936], [12.78, 7.382, 14.37], [5.946, 12.28, 4.652], [11.007, 14.347, 5.65], [2.126, 12.965, 5.362], [11.783, 0.369, 1.968], [7.846, 3.075, 12.949]], "S": [[0.854, 14.373, 4.182], [9.178, 1.717, 3.218], [12.757, 11.409, 0.552], [9.539, 1.186, 8.41], [8.294, 12.446, 9.831], [11.025, 4.056, 12.827], [10.937, 8.628, 14.273], [2.719, 14.013, 7.204]], "Se": [[14.453, 3.825, 13.777], [3.711, 11.912, 3.938], [10.456, 8.348, 7.572], [4.264, 9.593, 0.413], [12.171, 6.97, 8.48], [12.431, 3.419, 9.521], [8.73, 7.179, 11.091], [4.436, 1.251, 4.254], [11.915, 14.019, 10.221], [5.26, 8.509, 11.405], [0.895, 9.493, 13.046], [0.329, 8.323, 0.498], [12.804, 6.828, 12.071], [1.375, 2.867, 2.303], [13.952, 0.577, 1.027], [4.34, 12.08, 12.508], [9.253, 1.465, 5.4], [8.947, 4.856, 8.309], [0.365, 8.535, 9.496], [6.218, 4.971, 0.543], [7.211, 10.206, 4.787], [9.44, 11.061, 1.95], [5.046, 7.046, 3.081], [5.818, 3.659, 2.423], [9.791, 2.694, 11.636], [1.245, 6.627, 3.144], [11.124, 2.554, 2.573], [12.251, 8.768, 3.362], [2.083, 5.896, 12.165], [4.567, 14.017, 11.14], [6.419, 3.763, 11.184], [6.367, 13.468, 6.638], [2.478, 9.998, 7.057], [0.604, 3.302, 7.688], [6.683, 8.118, 7.818], [0.711, 11.253, 6.19], [3.289, 0.619, 0.067], [9.791, 5.917, 4.099], [10.071, 11.284, 12.508], [6.08, 3.647, 7.573], [8.412, 12.938, 11.952], [4.825, 1.881, 8.389], [4.08, 8.279, 4.741], [0.975, 10.697, 10.141], [10.338, 12.403, 6.878], [6.518, 10.228, 1.002], [1.653, 11.96, 1.032], [7.054, 13.452, 2.884], [4.743, 7.765, 13.574], [11.735, 13.265, 3.692], [6.08, 12.551, 0.954], [12.576, 2.535, 13.515], [1.141, 5.507, 8.316], [12.396, 5.502, 1.227], [7.741, 10.121, 7.074], [2.647, 4.838, 2.444], [11.548, 4.03, 5.71], [8.502, 4.698, 0.007], [4.294, 3.237, 12.023], [0.541, 13.366, 12.428], [7.518, 9.1, 11.598], [4.64, 5.475, 7.121], [3.095, 10.904, 9.131], [12.938, 0.738, 6.7], [6.919, 1.151, 13.988], [2.033, 7.125, 5.269], [8.723, 7.344, 2.479], [3.37, 5.654, 9.104], [13.425, 5.226, 4.887], [2.327, 3.245, 6.049], [10.265, 14.369, 0.201], [0.9, 3.98, 11.591], [6.259, 5.244, 4.112]]}}, "structure_relaxed_by_dft": {"cubic_cell_side_angstrom": 14.603, "positions_angstrom": {"Ge": [[9.994, 13.768, 9.005], [10.718, 12.051, 0.155], [0.569, 7.679, 11.789], [2.552, 13.247, 13.735], [4.59, 0.438, 6.555], [8.541, 7.271, 8.632], [11.783, 1.493, 8.726], [4.9, 1.165, 12.883], [10.494, 8.909, 1.903], [12.113, 6.424, 3.39], [14.316, 12.984, 0.121], [1.978, 1.642, 4.364], [11.272, 5.012, 7.926], [12.932, 7.41, 14.451], [6.024, 12.361, 4.653], [10.955, 14.497, 5.727], [2.201, 12.919, 5.435], [11.785, 0.335, 2.012], [7.955, 3.096, 13.069]], "S": [[0.843, 14.312, 4.307], [9.18, 1.771, 3.237], [12.839, 11.392, 0.522], [9.535, 1.325, 8.449], [8.326, 12.642, 9.976], [11.127, 4.118, 12.931], [11.029, 8.593, 14.346], [2.841, 13.89, 7.31]], "Se": [[0.039, 3.719, 13.796], [3.79, 11.954, 3.957], [10.281, 8.496, 7.553], [4.351, 9.534, 0.581], [12.067, 7.183, 8.409], [12.43, 3.623, 9.552], [8.468, 7.5, 11.014], [4.371, 1.27, 4.339], [11.927, 14.279, 10.29], [4.925, 8.569, 11.497], [1.007, 9.551, 13.167], [0.411, 8.346, 0.515], [12.994, 6.851, 12.15], [1.262, 2.808, 2.401], [13.979, 0.482, 1.146], [4.349, 12.216, 12.56], [9.281, 1.611, 5.437], [8.948, 4.927, 8.376], [0.47, 8.63, 9.598], [6.275, 4.941, 0.549], [7.308, 10.333, 4.86], [9.55, 11.074, 2.004], [5.163, 6.992, 2.994], [5.836, 3.607, 2.403], [9.866, 2.847, 11.674], [1.277, 6.585, 3.202], [11.116, 2.554, 2.487], [12.362, 8.782, 3.354], [2.185, 5.941, 12.26], [4.666, 14.096, 11.169], [6.62, 3.768, 11.234], [6.492, 13.617, 6.592], [2.668, 9.87, 7.061], [0.472, 3.374, 7.708], [6.53, 7.969, 7.548], [0.864, 11.127, 6.231], [3.291, 0.741, 14.557], [9.9, 5.889, 4.078], [9.933, 11.214, 12.687], [6.086, 3.618, 7.724], [8.443, 13.022, 12.122], [4.844, 1.813, 8.48], [4.187, 8.311, 4.594], [1.328, 10.703, 10.233], [10.234, 12.58, 6.964], [6.573, 10.25, 1.152], [1.719, 12.069, 1.012], [7.142, 13.505, 2.866], [4.858, 7.79, 13.716], [11.676, 13.361, 3.791], [6.164, 12.596, 0.942], [12.684, 2.568, 13.528], [1.091, 5.605, 8.172], [12.631, 5.503, 1.245], [7.435, 10.154, 7.219], [2.597, 4.739, 2.503], [11.622, 4.083, 5.744], [8.589, 4.728, 0.071], [4.421, 3.276, 11.926], [0.497, 13.475, 12.517], [7.115, 9.382, 11.252], [4.602, 5.339, 7.061], [3.41, 10.755, 9.096], [12.917, 0.8, 6.75], [6.962, 1.177, 14.066], [2.217, 7.085, 5.272], [8.808, 7.377, 2.514], [3.285, 5.665, 9.044], [13.511, 5.268, 4.94], [2.304, 3.024, 6.232], [10.32, 14.367, 0.215], [1.031, 4.017, 11.637], [6.267, 5.18, 4.126]]}}, "run_times": ["melt and quench on a learned NEP in LAMMPS, and an anneal on PET-MAD-S 1.6, 6 runs (100 atoms): 1,259 to 1,589 s each on 4 vCPUs (AMD EPYC).", "r²SCAN+rVV10 relaxation in VASP, 6 runs (100 atoms): 489 to 1,781 s each on 16 vCPUs (AMD EPYC, Intel Xeon).", "r²SCAN response to a field in VASP, 4 runs (100 atoms): 2,040 to 5,217 s each on 16 vCPUs (AMD EPYC).", "r²SCAN+rVV10 force constants in VASP, 4 runs (100 atoms): 863 to 1,242 s each on 16 vCPUs (AMD EPYC, Intel Xeon).", "r²SCAN+rVV10 elastic constants in VASP, 6 runs (100 atoms): 1,107 to 1,756 s each on 16 vCPUs (AMD EPYC, Intel Xeon).", "HSE06 levels in VASP, 4 runs (100 atoms): 156 to 279 s each on 16 vCPUs (AMD EPYC).", "r²SCAN optical spectrum in VASP, 4 runs (100 atoms): 756 to 1,008 s each on 16 vCPUs (AMD EPYC)."]}